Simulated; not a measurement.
{"formula": "MgCd4Te5", "space_group": "I-4m2", "property": "point defect", "of": {"defect": "N on Te's site", "site": ["Te", "4f", 0, 0.5, 0.0484]}, "method": {"name": "HSE06 supercell at one k-point, with the atoms held where r²SCAN+rVV10 left them after a search in PBEsol, and corrected for its size", "program": "VASP 6.6.1, with our DFT code for the band gap and the permittivities, and pydefect 0.10.1 for the correction", "known_error": "Only two deep acceptors' levels were checked, which were 0.06 and 0.13 eV deeper than measured."}, "notes": ["Charges from +3 to −1 were calculated, in a supercell of 50 atoms whose images lie 10.3 Å apart. There, at one mean-value k-point, away from Γ, VASP relaxed 17 defect structures with PBEsol, and then, with r²SCAN+rVV10, the best at each charge that the defect held. A relaxation stops, often at its first step in the second functional, once it is predicted to gain under 4 meV more in the first or 8 meV in the second, and that gain is counted. One that runs out of steps may have up to 50 meV left. The size correction (after Kumagai and Oba) uses a static permittivity of 9.6 to 9.7 by axis. Of three sites it is on the one that is lowest at a charge of −1, by 0.75 and 0.75 eV in PBEsol. Its other charges were started only there, and on another site its levels may differ.", "Only the nearest neighbours are listed, so longer bonds may be left out.", "The remaining notes are on the crystal's structure and ground state.", "The gap in r²SCAN+rVV10 is typically 20 to 30% too narrow, by our tests.", "With spin–orbit coupling a gap in r²SCAN+rVV10 is usually too narrow, so it needn't be nearer the real one than the gap without."], "caution": "Some of these results are doubtful; see the notes after them.", "values": {"host_band_gap_eV": 1.86, "stable_charges": [1, 0, -1], "transition_levels": [{"charges": "+1/0", "above_valence_band_eV": 0.03, "below_conduction_band_eV": 1.83}, {"charges": "0/-1", "above_valence_band_eV": 0.07, "below_conduction_band_eV": 1.79, "kind": "shallow acceptor"}]}, "structure": {"cell": {"a": 4.602, "c": 32.477}, "sites": [["Mg", "2a", 0, 0, 0], ["Cd", "4e", 0, 0, 0.1997], ["Cd", "4e", 0, 0, 0.4009], ["Te", "2c", 0, 0.5, 0.25], ["Te", "4f", 0, 0.5, 0.0484], ["Te", "4f", 0, 0.5, 0.6494]], "relaxed_in": "r²SCAN+rVV10", "starting_structure": "a calculated one, made by putting other elements into a structure from the Materials Project or the Crystallography Open Database and relaxing it with the learned potential PET-OMat"}, "ground_state": {"method": "r²SCAN+rVV10", "program": "our DFT code", "energy_above_hull_meV_per_atom": 1, "magnetic_order": "none"}, "notes_on_the_results": {"notes": ["VASP then ran HSE06 on four of the defect's structures and on the perfect cell, with the atoms held. Those are the states that were stable in r²SCAN or might become so, and the hybrid hasn't tested any other charge. The valence-band top is the perfect cell's highest level, moved by r²SCAN's step from its k-point to the true top, and the gap of 1.9 eV is HSE06's by our DFT code. These values leave out spin–orbit coupling, which narrows the ground state's gap by 0.25 eV.", "As the Fermi level rises through the gap, the defect's charge goes from +1 to 0, then −1. (+1/0) lies 0.03 eV above the valence-band top and 1.83 eV below the conduction-band bottom. (0/−1) is shallow: no deeper state of its hole was found, and a hydrogen-like model with a calculated band mass of 0.52 free-electron masses binds it by roughly 0.075 eV.", "Counting from the valence-band top, the study from r²SCAN+rVV10's energies, in the same gap, has (0/−1) shallow, about 0.075 eV from the valence-band top by a hydrogen-like model.", "At a charge of −1, it has 2 Mg at 2.02 Å and 2 Cd at 2.21 Å, where Te had 2 Mg at 2.79 Å and 2 Cd at 2.83 Å, and 2 Mg atoms have moved 0.7 Å towards the defect's site. At a charge of +1, it has 2 Mg at 2.07 Å, 1 Te at 2.16 Å and 1 Cd at 2.28 Å, where Te had 2 Mg at 2.79 Å and 2 Cd at 2.83 Å (of which 1 Cd is now 4.93 Å away), and lies 1.4 Å off the site, and one Te atom has moved 1.2 Å towards the defect's site.", "These further numbers aren't settled. Another state at a charge of 0 isn't counted, since some of the charge is in a band. If it is counted, then by HSE06's own states, at +1, 0 and −1, (+1/0) lies 0.04 eV above the valence-band top, and (0/−1) lies 0.07 eV above the valence-band top. The energy of so spread a hole depends on the cell. At its one k-point, the perfect crystal's highest filled level lies 0.18 eV below the valence-band top, and the hole gains up to 0.08 eV by exchange with itself.", "A shallow level's depth isn't the hybrid's own, since the model takes its mass and permittivity from the study in r²SCAN. The level (+1/0) lies so near the valence-band top that the charge +1 may not be stable."]}, "run_times": {"this_property": ["Our DFT code, r²SCAN single point, 2 runs (10 atoms): 7 s (25 k-points) and 15 s (128 k-points) on 4 vCPUs (Intel Xeon Platinum 8488C).", "Our DFT code, r²SCAN single point with band energies, 3 runs (10 atoms): from 10 s (25 k-points, bands at 3 k-points) to 24 s (25 k-points, bands at 49 k-points) on 4 vCPUs, summing to 45 s.", "Our DFT code, HSE06 single point (10 atoms, 25 k-points): 37 s on 16 vCPUs (AMD EPYC).", "Our DFT code, r²SCAN DFPT Γ-point phonons, permittivity and Born charges with their ground state (10 atoms, 49 k-points, 200-point k-mesh for the density and further k-points of its own for the field's response): 3.2 min on 4 vCPUs (AMD EPYC 9R45).", "pydefect, finite-size charge corrections, 22 runs: 2 to 4 s each on 4 vCPUs, summing to 55 s.", "Its runs, timed or not, include those on the perfect crystal, and the semilocal search for the defect's structures."]}}